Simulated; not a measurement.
{"formula": "Lu2Ge2O7", "space_group": "P4_12_12", "property": "Bader charges", "method": {"name": "r²SCAN, with Bader's analysis of the density", "program": "our DFT code", "known_error": "In our tests on over 100 crystals, our DFT code's and VASP's mean charges of an element differed by 0.01 e in the median, and by about 0.3 e at most, in perchlorates, where our DFT code's match a calculation with all the electrons."}, "notes": ["Sites are numbered by element in the order of the structure's list, and are given only where an element's atoms differ by 0.05 e or more.", "A Bader charge is not an oxidation state: in a salt it's usually smaller, and in an alloy it also counts how the atoms share the space.", "Our own script averages the atoms' charges, and gives any maximum of the density on a bond between two like atoms of a non-metal or metalloid to those atoms.", "The remaining notes are on the crystal's structure and ground state.", "A real form can lie above another if it is made at high pressure or temperature. DFT can also misrank two forms, as r²SCAN puts rutile above anatase, and hcp Co above bcc.", "The gap in r²SCAN is typically 20 to 30% too narrow, by our tests."], "structure": {"cell": {"a": 6.726, "c": 12.235}, "sites": [["Lu", "8b", 0.1271, 0.3559, 0.1143], ["Ge", "8b", 0.101, 0.1496, 0.6322], ["O", "4a", 0.8045, 0.8045, 0], ["O", "8b", 0.0362, 0.0783, 0.871], ["O", "8b", 0.0646, 0.6624, 0.1793], ["O", "8b", 0.1429, 0.3216, 0.2938]], "relaxed_in": "r²SCAN", "starting_structure": "a calculated one from the Materials Project"}, "values": {"mean_charges_e": {"Lu": 2.26, "Ge": 2.48, "O": -1.36}, "charges_of_unlike_sites_e": {"O1": -1.32, "O2": -1.35, "O3": -1.39, "O4": -1.35}, "mean_basin_volumes_Å3": {"Lu": 11.8, "Ge": 7.8, "O": 14.2}}, "ground_state": {"method": "r²SCAN", "program": "our DFT code", "energy_above_hull_meV_per_atom": 18, "magnetic_order": "none"}, "notes_on_the_results": {"notes": ["The remaining notes are on the crystal's structure and ground state.", "The crystal lies 18 meV per atom above another structure of this formula, one built by analogy with a form of Ho₂Ge₂O₇, in space group Fd-3m."]}, "run_times": {"this_property": ["Our DFT code, r²SCAN single point with Bader charges (44 atoms, 64 k-points): 31 s on 16 vCPUs (AMD EPYC)."]}}